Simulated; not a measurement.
{"formula": "InSiP3", "space_group": "Pnma", "property": "point defect", "of": {"defect": "N on P's site", "site": ["P", "4c", 0.1296, 0.25, 0.1011]}, "method": {"name": "r²SCAN supercell at one k-point, searched from several starting structures in PBEsol, corrected for its size, and set against HSE06's band edges", "program": "VASP 6.6.1, with our DFT code for the band edges and the permittivity, and pydefect 0.10.1 for the correction"}, "notes": ["N₂ is taken as no richer than at 1000 K and 1 bar, and all else is at 0 K.", "An electron that might trap itself beside it wasn't sought. Only the nearest neighbours are listed, so longer bonds may be left out."], "caution": "The crystal's structure or ground state is in some doubt; see the notes after the results.", "values": {"host_band_gap_eV": 0.51, "stable_charges": [0], "transition_levels": [], "formation_energy_with_fermi_level_at_valence_band_top_eV": {"0": 1.9}, "formation_energy_with_fermi_level_in_mid_gap_eV": 1.9, "growth_for_these_energies": {"favours_the_defect": "most", "chemical_potentials_from_elements_at_0_K_eV": {"N": -1.89, "P": 0.0}, "in_equilibrium_with": ["the phases into which the crystal would decompose, in its place", "elemental P", "solid SiP₂ from the Materials Project", "solid Si₃N₄ from the Materials Project"]}}, "structure": {"cell": {"a": 6.124, "b": 10.182, "c": 6.58}, "sites": [["In", "4a", 0, 0, 0], ["Si", "4c", 0.0005, 0.25, 0.4199], ["P", "4c", 0.1296, 0.25, 0.1011], ["P", "8d", 0.0968, 0.0665, 0.5927]], "relaxed_in": "r²SCAN", "starting_structure": "a calculated one from the Alexandria database"}, "ground_state": {"method": "r²SCAN", "program": "our DFT code", "energy_above_hull_meV_per_atom": 19, "magnetic_order": "none"}, "notes_on_the_results": {"notes": ["Charges from +2 to −2 were calculated, in a supercell of 80 atoms whose images lie 12.2 Å apart. There, at one mean-value k-point, away from Γ, VASP relaxed 18 defect structures with PBEsol, and then, with r²SCAN, the best at each charge that the defect held. A relaxation stops, often at its first step in the second functional, once it is predicted to gain under 4 meV more in the first or 8 meV in the second, and that gain is counted. One that runs out of steps may have up to 50 meV left. The size correction (after Kumagai and Oba) uses a static permittivity of 19 to 27 by axis. Of two sites it is on the one that is lowest at a charge of 0, by 0.32 eV in PBEsol. Its other charges were started only there, and on another site its levels may differ.", "Aligned by the mean electrostatic potential, HSE06's valence-band top lies 0.19 eV below r²SCAN's, and its conduction-band bottom 0.14 eV above r²SCAN's, whose gap is 0.18 eV with the supercell's settings. Unless it is said below, a deep level stays put while those edges move, so its depth changes by that edge's shift.", "The defect is neutral at every Fermi level, with no level in the gap.", "At a charge of 0, it has 2 Si at 1.74 Å, where P had 2 Si at 2.24 to 2.28 Å, and lies 0.5 Å off the site.", "These energies put the crystal 19 meV per atom above its competing phases of other formulas, which is within the functional's error, so it is taken as level with them, which narrows the chemical potentials' range or fixes them.", "The remaining notes are on the crystal's structure and ground state.", "In r²SCAN, a gap as narrow as this crystal's is often half the real one, or less."], "on_the_method": {"known_error": "This sort of defect wasn't checked systematically, but donors' levels deeper than 0.1 eV were 0.4 eV from measured ones on average, and anion vacancies' 0.6 eV; formation energies were 0.5 eV off for Schottky and Frenkel pairs, nearly all in halides, and a like calculation of neutral oxygen vacancies was 0.8 eV off."}}, "run_times": {"this_property": ["Our DFT code, r²SCAN single point (20 atoms, 24 k-points): 14 s on 4 vCPUs (Intel Xeon).", "Our DFT code, HSE06 single point with band energies, 3 runs (20 atoms, 54 k-points): from 1.9 min (bands at 2 k-points) to 6.5 min (bands at 14 k-points) on 32 vCPUs (Intel Xeon), summing to 13 min.", "Our DFT code, r²SCAN single point with band energies (20 atoms, 75 k-points, bands at 4 k-points): 19 s on 4 vCPUs (Intel Xeon).", "Our DFT code, r²SCAN DFPT Γ-point phonons, permittivity and Born charges with their ground state (20 atoms, 90 k-points, 360-point k-mesh for the density and further k-points of its own for the field's response): 3.6 min on 16 vCPUs (Intel Xeon).", "pydefect, finite-size charge corrections, 14 runs: 2 to 3 s each on 4 vCPUs (AMD EPYC), summing to 30 s.", "Its runs, timed or not, include those on the perfect crystal, and any on an element, but not those behind its hull of competing phases."]}}